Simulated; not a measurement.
{"formula": "Ca4Au", "space_group": "Pm-3m", "property": "orbital make-up of the electronic states", "method": {"name": "r²SCAN, with Löwdin's projections of the states", "program": "our DFT code", "known_error": "In our tests on 61 crystals, our DFT code and VASP agreed within 0.05 eV on a centre and 1 point on a share nine times in ten, but another choice of orbitals often changes a share by 10 to 60% of itself, and typically moves a centre by 0.1 eV, or by 0.3 for an early metal's d and 0.7 for a metal's p."}, "notes": ["Our DFT code projects the states on free atoms' orbitals, made orthogonal by Löwdin's method, and our own script averages over energy, so counts and shares are approximate.", "The values leave out spin–orbit coupling."], "caution": "Some of these results are doubtful; see the notes after them.", "values": {"filled_shells": null, "shares_at_the_fermi_level_percent": null}, "structure": {"cell": {"a": 5.794}, "sites": [["Ca", "1a", 0, 0, 0], ["Ca", "3c", 0, 0.5, 0.5], ["Au", "1b", 0.5, 0.5, 0.5]], "relaxed_in": "r²SCAN", "starting_structure": "a calculated one from the Alexandria database"}, "ground_state": {"method": "r²SCAN", "program": "our DFT code", "energy_above_hull_meV_per_atom": 62, "magnetic_order": "ferromagnetic", "kind_of_order_is_decided_in_this_method": false}, "notes_on_the_results": {"notes": ["A run for this analysis departs from the ground state's: a moment differs by 0.16 μB. So one of the two isn't converged, or they are in different states. For that reason its figures, which follow, don't count as the crystal's values. Filled states per atom, of the shells that this analysis covers, with their centre, and in brackets their mean energies around the 10% and the 90% mark: Au 5d, 9.9 electrons at −5.28 eV (−5.48 to −5.18). Energies are from the Fermi level, and states are counted down to −12 eV. A shell may have gaps between its marks, and a little weight in a distant band can pull either one far out.", "A run for this analysis departs from the ground state's: a moment differs by 0.16 μB. So one of the two isn't converged, or they are in different states. For that reason its figures, which follow, don't count as the crystal's values. States at the Fermi level, per eV and per atom of each element: Ca 3d 0.428 and Au 5d 0.020. So the states there are 57% Ca 3d, 1% Au 5d and 43% in other orbitals. The d shell of Ca is wide enough to take in part of its neighbours' states, so its share can be too high. All the states, of both spins, per eV and atom: 0.605 at the Fermi level. Below it they average 0.627 over 0.3 eV and 0.579 over 1.5 eV, and above it 1.243 and 1.305. Within 1.5 eV of the Fermi level, and averaged over about 0.1 eV, that density is highest (2.04) at +1.35 eV. It is lowest (0.47) at −0.75 eV.", "The remaining notes are on the crystal's structure and ground state.", "The magnetic order is undecided, since no order with opposed spins was tried. DFT often gives a metal weak moments that the real one lacks, so this one's may not be real."]}, "run_times": {"this_property": ["Our DFT code, r²SCAN single point with density of states, 4 runs (5 atoms, 6×6×6 k-mesh, 12×12×12 k-mesh for the density of states, spin-polarised): 45 to 74 s each on 4 vCPUs (Intel Xeon), summing to 3.7 min.", "Our DFT code, r²SCAN single point with density of states, 4 runs (5 atoms, 9×9×9 k-mesh, 12×12×12 k-mesh for the density of states, spin-polarised): 10 to 40 s each on 16 vCPUs, summing to 88 s.", "Together these used 38 vCPU-minutes.", "Of these, the runs added for the analysis of the shells (methods run: r²SCAN) used 23 vCPU-minutes.", "Of these, the runs added for the analysis of the Fermi level (methods run: r²SCAN) used 15 vCPU-minutes.", "A calculation may also rest on runs that weren't added for it."]}}